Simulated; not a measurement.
{"formula": "Tl2TeBr6", "space_group": "P4/mnc", "property": "relaxed structure and ground state", "method": {"name": "r²SCAN+D4", "program": "dft", "in_general": "The crystal is relaxed with density functional theory in a plane-wave PAW code, using r²SCAN+D4, with spin. That is r²SCAN, a meta-GGA functional, with the D4 correction for dispersion forces. DFT starts from a learned potential's guess (PET-MAD or PET-OMat) where that lies near the starting structure, and from the starting structure too where the guess goes far. A few collinear magnetic orders are tried wherever a moment survives, and the relaxation keeps the starting symmetry unless such an order lowers it. All this is at 0 K, for perfectly ordered crystals, without zero-point energy, spin–orbit coupling or a Hubbard U. D4 adds an attraction between pairs of atoms, whose strength goes by their elements, their numbers of neighbours and their estimated charges, and a term for triples. For many elements the pairs' strength can change abruptly with the number of neighbours, which put steps of up to 40 meV per atom in the energies of their measured crystals as we scaled the cells. Such steps turned up with Be, Na, Mg, K, Ca, Cr, Mn, Fe, Co, Ni, Rb, Sr, Tc, Ru, Pd, In, Sn, Cs, Ba, Eu, Re, Os, Tl and Pb, though seldom with some of them. Smaller ones, of up to about 7 meV per atom, also turned up with some of the other elements, most often Mo and W.", "caveats": ["Spin–orbit coupling, which is left out, may narrow this gap. In our tests on 202 insulators with thallium, pooled over methods from PBE and r²SCAN to hybrids and G₀W₀, it took 0.15 eV off the gap in the median, and up to 1.0."]}, "notes": ["The dispersion term of r²SCAN+D4 can change abruptly with an atom's number of neighbours. As we scaled measured crystals' cells, this put steps of up to 13 meV per atom in the energies of some with Tl. We didn't check this crystal or its elements' references for such a step. One could make its cell and energy wrong."], "structure": {"cell": {"a": 7.366, "c": 11.032}, "sites": [["Tl", "4d", 0, 0.5, 0.25], ["Te", "2a", 0, 0, 0], ["Br", "4e", 0, 0, 0.2467], ["Br", "8h", 0.2078, 0.3033, 0]], "relaxed_in": "r²SCAN+D4", "starting_structure": "a measured one from the Crystallography Open Database", "before_relaxation": {"space_group": "P4/mnc", "cell": {"a": 7.468, "c": 10.682}, "sites": [["Tl", "4d", 0, 0.5, 0.25], ["Te", "2a", 0, 0, 0], ["Br", "4e", 0, 0, 0.255], ["Br", "8h", 0.2292, 0.2883, 0]]}}, "values": {"volume_Å3_per_atom": 33.26, "density_g_per_cm3": 5.64, "formation_energy_eV_per_atom": -0.712, "band_gap_eV": 2.24, "least_direct_gap_eV": 2.45, "magnetic_order": "none"}, "measured": ["Measured at an unlisted temperature: a = 7.468 Å and c = 10.682 Å (Journal of Alloys and Compounds 367, 115, 2004; COD 1533512). The relaxed volume is 0.5% larger. In the measured cell, the relaxed fractional coordinates put every atom within 0.20 Å of its measured place."], "notes_on_the_results": {"notes": ["Relaxed Tl₂TeBr₆: space group P4/mnc, 18 atoms in the primitive cell, 33.26 Å³ per atom, 5.64 g/cm³", "Neighbours: Tl has 12 Br (4 at 3.47, 4 at 3.68 and 4 at 4.15 Å). Te has 6 Br (4 at 2.71 and 2 at 2.72 Å) [TeBr₆ octahedron]. Br1 has 1 Te at 2.72 Å and 4 Tl at 3.68 Å. Br2 has 1 Te at 2.71 Å and 4 Tl (2 at 3.47 and 2 at 4.15 Å). The shortest Tl–Te distance is 4.60 Å.", "DFT ends in this structure both from the starting structure and from a learned potential's guess.", "Formation energy: −0.712 eV per atom, from hcp Tl (space group P6_3/mmc), trigonal Te (space group P3_121) and solid Br₂ (space group Cmce).", "Magnetism: no moments survive from a start with parallel spins.", "Band gap (r²SCAN+D4): 2.24 eV, indirect, from M to R. The least direct gap is 2.45 eV, at R. Spin–orbit coupling, which is left out, may narrow this gap. In our tests on 202 insulators with thallium, pooled over methods from PBE and r²SCAN to hybrids and G₀W₀, it took 0.15 eV off the gap in the median, and up to 1.0."]}, "run_times": {"this_calculation": ["r²SCAN+D4 single point, 2 runs (18 atoms, spin-polarised): 32 s (3×3×3 k-mesh) and 33 s (18 k-points) on 4 vCPUs (Intel Xeon).", "r²SCAN+D4 relaxation, 3 runs (18 atoms, 18 k-points): from 17 s (3 steps) to 35 s (7 steps) on 4 vCPUs (Intel Xeon), summing to 82 s.", "r²SCAN+D4 relaxation (18 atoms, 64 k-points, 2 steps): 7 s on 16 vCPUs (Intel Xeon).", "r²SCAN+D4 single point with band energies (18 atoms, 18 k-points, bands at 29 k-points): 8 s on 16 vCPUs (Intel Xeon).", "r²SCAN+D4 single point with band energies (18 atoms, 18 k-points, bands at 18 k-points): 30 s on 4 vCPUs (Intel Xeon).", "Together these used 16 vCPU-minutes."]}}